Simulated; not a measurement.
{"formula": "Ca2Ir2GaAl", "space_group": "Ibam", "property": "orbital make-up of the electronic states", "method": {"name": "r²SCAN, with Löwdin's projections of the states", "program": "our DFT code", "known_error": "In our tests on 61 crystals, our DFT code and VASP agreed within 0.05 eV on a centre and 1 point on a share nine times in ten, but another choice of orbitals often changes a share by 10 to 60% of itself, and typically moves a centre by 0.1 eV, or by 0.3 for an early metal's d and 0.7 for a metal's p."}, "notes": ["Our DFT code projects the states on free atoms' orbitals, made orthogonal by Löwdin's method, and our own script averages over energy, so counts and shares are approximate.", "A shell's centre is the mean energy of the middle 80% of its filled states, over all its element's atoms, and its marks are the means around their 10% and 90% points. Its count includes its share of the bonds, so a formally empty shell has one too.", "Energies are from the Fermi level, and states are counted down to −12 eV, or −17 for Ga 4s, Ga 4p and Al 3p. A shell may have gaps between its marks, so its centre is a mean and needn't be a level. Weight in a distant band can pull a mark far out, and the centre too.", "Densities of states are of both spins, and are converged to about 5%, except beside narrow peaks and in dips. Those at the Fermi level are averaged over about 0.1 eV, so beside a steep edge they take in its tail.", "The rest of the states lies in shells that aren't named, such as most elements' outer s, or in no orbital, as between the atoms. Most metals' empty p shells aren't projected on, so their neighbours' counts and shares take in part of that weight.", "The empty d shell of Ca is projected on for the shares, and not for the counts.", "The d shell of Ca is wide enough to take in part of the neighbours' states, so its weight at the Fermi level can be too high.", "These states are calculated without spin–orbit coupling, which would split Ir 5d."], "structure": {"cell": {"a": 5.893, "b": 13.974, "c": 5.908}, "sites": [["Ca", "8j", 0.2461, 0.1743, 0], ["Ir", "8j", 0.2437, 0.4002, 0], ["Ga", "4a", 0, 0, 0.25], ["Al", "4b", 0.5, 0, 0.25]], "relaxed_in": "r²SCAN", "starting_structure": "a calculated one from the Alexandria database"}, "values": {"filled_shells": {"Ir 5d": {"electrons_per_atom": 8.5, "centre_eV": -2.38, "lower_mark_eV": -4.0, "upper_mark_eV": -1.4}, "Ga 4s": {"electrons_per_atom": 1.2, "centre_eV": -6.81, "lower_mark_eV": -9.3, "upper_mark_eV": -1.8}, "Ga 4p": {"electrons_per_atom": 2.2, "centre_eV": -3.8, "lower_mark_eV": -7.3, "upper_mark_eV": -0.8}, "Al 3p": {"electrons_per_atom": 2.1, "centre_eV": -3.91, "lower_mark_eV": -7.3, "upper_mark_eV": -1.0}}, "states_at_the_fermi_level_per_eV_per_atom": 0.4, "mean_states_per_eV_per_atom_in_ranges_from_the_fermi_level": {"−1.5 to 0 eV": 0.42, "−0.3 to 0 eV": 0.45, "0 to 0.3 eV": 0.32, "0 to 1.5 eV": 0.49}, "shares_at_the_fermi_level_percent": {"Ir 5d": 30, "Ca 3d": 23, "Ga 4p": 13, "Al 3p": 10, "Ga 4s": 2, "the rest": 22}, "states_at_the_fermi_level_per_eV_per_atom_of_its_element": {"Ca 3d": 0.27, "Ir 5d": 0.36, "Ga 4s": 0.058, "Ga 4p": 0.31, "Al 3p": 0.24}}, "ground_state": {"method": "r²SCAN", "program": "our DFT code", "energy_above_hull_meV_per_atom": 63, "magnetic_order": "none"}, "notes_on_the_results": {"notes": ["Within 1.5 eV of the Fermi level the density of states, per eV and atom and averaged over about 0.1 eV, is highest (0.67) at +1.20 eV. Within 1.5 eV of the Fermi level it is lowest (0.23) at the lower end of that range."]}, "run_times": {"this_property": ["Our DFT code, r²SCAN single point with density of states, 2 runs (12 atoms, 7×7×7 k-mesh, 12×12×12 k-mesh for the density of states): 35 to 36 s each on 16 vCPUs (AMD EPYC).", "Of these, the runs added for the analysis of the shells (methods run: r²SCAN) used 9.3 vCPU-minutes.", "Of these, the runs added for the analysis of the Fermi level (methods run: r²SCAN) used 9.6 vCPU-minutes.", "A calculation may also rest on runs that weren't added for it."]}}